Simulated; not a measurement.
{"formula": "Ba3MgTa2O9", "space_group": "P-3m1", "property": "lattice thermal conductivity", "of": {"temperature_K": 300}, "method": {"name": "the phonons' Boltzmann equation with three-phonon, four-phonon and isotope scattering, and wave-like tunnelling between branches, on forces from r²SCAN", "program": "The DFT code, phono3py 4.13 and FourPhonon 1.3, with our own scripts for the force constants", "known_error": "In our test of r²SCAN near 300 K on 44 crystals that are bonded in three dimensions, it lay typically 13% above single crystals' measured values and 50% above polycrystals', and one in ten was off by a factor of 2."}, "notes": ["The conductivity is a mean over directions, for the perfect lattice as it is at 0 K, whether or not that survives to this temperature.", "The force constants were fitted to the forces in 84 randomly displaced supercells, with Born charges found by perturbation theory with r²SCAN.", "The strongest bonds set the cubic forces' share, which says little of a loosely held atom.", "The carriers' medians are weighted by the heat that each mode carries, and that of the free path needn't be the product of the other two. These medians follow whichever modes still carry the heat, so more scattering can raise them.", "Branches are counted from the lowest at each wavevector.", "The phonons' mesh has 567 wavevectors, and a listed mode's share of the heat is that of all its equivalent wavevectors together. The modes nearest Γ also stand for the longer waves that the mesh misses, so their shares, and those of the lowest frequencies, depend on the mesh.", "Tunnelling between branches is in the conductivity, and is left out of the shares of the heat and of the medians.", "The grains' walls are taken to scatter every phonon. The values by axis within one grain have the bulk crystal's tunnelling.", "An element's sites are numbered in the order in which the structure lists them.", "Wavevectors q are in the reciprocal axes of the conventional cell.", "The values leave out spin–orbit coupling.", "The remaining notes are on the crystal's structure and ground state.", "In a wide-gap oxide of Ti, V, Nb, Ta, Mo or W, the gap in r²SCAN is typically 0 to 15% below the measured edge of absorption, by our tests."], "values": {"conductivity_W_per_m_K": 6.1, "conductivity_by_axis_W_per_m_K": {"a": 6.4, "b": 6.4, "c": 5.6}, "isotopically_pure_conductivity_W_per_m_K": 6.1, "conductivity_in_100_nm_grains_W_per_m_K": 4.3, "conductivity_by_axis_within_one_100_nm_grain_W_per_m_K": {"a": 4.6, "b": 4.6, "c": 3.8}, "frequency_below_which_heat_is_carried_in_100_nm_grains_cm-1": {"50%": 92, "90%": 337}, "percent_of_heat_by_the_lowest_three_branches_in_100_nm_grains": 49, "lattice_thermal_diffusivity_mm2_per_s": 2.5, "isochoric_heat_capacity_MJ_per_m3_K": 2.44, "heat_carriers": {"median_free_path_nm": 28, "median_speed_km_per_s": 2.8, "median_lifetime_ps": 11, "percent_of_heat_capacity_that_carries_half_the_heat": 0.98}, "frequency_below_which_heat_is_carried_cm-1": {"50%": 70, "90%": 299}, "percent_of_heat_by_frequency_cm-1": {"0 to 50": 35, "50 to 100": 31, "100 to 150": 12, "150 to 200": 5, "200 to 250": 4, "250 to 300": 3, "300 to 350": 4, "350 to 400": 4, "over 400": 2}, "percent_of_heat_by_branch": {"1": 17, "2": 22, "3": 25, "4": 1, "5": 1, "6": 1, "7 to 45": 33}, "modes_that_carry_the_most_heat": [{"branch": 3, "at": "q = (1/9, 0, 0)", "equivalent_wavevectors": 6, "frequency_cm-1": 44, "speed_km_per_s": 5.8, "lifetime_ps": 33, "percent_of_heat": 7.5}, {"branch": 2, "at": "q = (1/9, 0, 0)", "equivalent_wavevectors": 6, "frequency_cm-1": 26, "speed_km_per_s": 3.3, "lifetime_ps": 52, "percent_of_heat": 4.0}, {"branch": 3, "at": "q = (0, 0, 1/7)", "equivalent_wavevectors": 2, "frequency_cm-1": 41, "speed_km_per_s": 5.9, "lifetime_ps": 44, "percent_of_heat": 3.5}, {"branch": 3, "at": "q = (1/9, 0, 1/7)", "equivalent_wavevectors": 6, "frequency_cm-1": 58, "speed_km_per_s": 5.4, "lifetime_ps": 20, "percent_of_heat": 3.5}, {"branch": 2, "at": "q = (0, 1/9, 1/7)", "equivalent_wavevectors": 6, "frequency_cm-1": 36, "speed_km_per_s": 3.3, "lifetime_ps": 41, "percent_of_heat": 2.6}, {"branch": 2, "at": "q = (1/9, 0, 1/7)", "equivalent_wavevectors": 6, "frequency_cm-1": 35, "speed_km_per_s": 3.4, "lifetime_ps": 38, "percent_of_heat": 2.5}, {"branch": 3, "at": "q = (0, 1/9, 1/7)", "equivalent_wavevectors": 6, "frequency_cm-1": 55, "speed_km_per_s": 5.2, "lifetime_ps": 15, "percent_of_heat": 2.5}, {"branch": 3, "at": "q = (1/9, 1/9, 1/7)", "equivalent_wavevectors": 12, "frequency_cm-1": 80, "speed_km_per_s": 4.7, "lifetime_ps": 12, "percent_of_heat": 2.5}], "heat_capacity_weighted_anharmonic_linewidth_percent_of_frequency": 1.6, "cubic_forces_at_classical_thermal_displacements_percent_of_harmonic": 14, "four_phonon_percent_of_heat_carrying_phonons_scattering": 6, "tunnelling_percent_of_conductivity": 7}, "structure": {"cell": {"a": 5.781, "c": 7.103}, "sites": [["Ba", "1a", 0, 0, 0], ["Ba", "2d", "1/3", "2/3", 0.3363], ["Mg", "1b", 0, 0, 0.5], ["Ta", "2d", "1/3", "2/3", 0.823], ["O", "3e", 0.5, 0, 0], ["O", "6i", 0.1719, 0.8281, 0.6752]], "relaxed_in": "r²SCAN", "starting_structure": "a measured one from the Crystallography Open Database"}, "ground_state": {"method": "r²SCAN", "program": "dft", "energy_above_hull_meV_per_atom": 0, "magnetic_order": "none"}, "notes_on_the_results": {"notes": ["The conductivity would be 6% higher without four-phonon scattering, and unchanged in the relaxation-time approximation.", "Our own correction for the longest sound waves, which phono3py's mesh samples poorly, gives 13% of the conductivity.", "Tunnelling isn't calculated again for the mean values without four-phonon scattering, with one isotope of each element and in grains, but is held at 0.44 W/(m K).", "By the fitted force constants, the lowest optical mode at Γ is 100 cm⁻¹, moving the atoms mostly along c, with 92% of its kinetic energy on Ba (79% on Ba1 and 13% on Ba2); and the lowest mode of the waves that double the cell, at A, is 58 cm⁻¹, moving the atoms mostly perpendicular to c, with 47% of its kinetic energy on Ba (27% on Ba1 and 20% on Ba2) and 43% on Ta.", "A separate calculation of its harmonic spectrum, by frozen waves, found no imaginary mode at its own wavevectors."]}, "run_times": {"this_property": ["Drawing of randomly displaced supercells: 2 s on 4 vCPUs (AMD EPYC).", "r²SCAN single point, 86 runs: from 12 s (75 atoms, 4 k-points) to 2.4 min (75 atoms, 9 k-points) on 4 vCPUs, summing to 44 min.", "r²SCAN single point, 2 runs (60 atoms, 6 k-points): 6 to 10 s each on 16 vCPUs (Intel Xeon).", "r²SCAN DFPT permittivity and Born charges with their ground state (15 atoms, 4×4×4 k-mesh, further k-points of its own for the field's response): 39 s on 4 vCPUs (AMD EPYC).", "phono3py and FourPhonon, phonon Boltzmann transport with three-phonon scattering and randomly sampled four-phonon processes, after a fit of force constants to given forces (15 atoms, 567 three-phonon q-points): 3.4 min on 16 vCPUs (AMD EPYC).", "Together these used 3.9 vCPU-hours."]}}